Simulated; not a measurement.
{"formula": "Cs2HgSe2", "space_group": "Pbam", "property": "the band gap in LAK, TASK, mTASK or HLE17, semilocal stand-ins for a hybrid", "method": {"name": "a meta-GGA made for gaps, starting from the crystal as relaxed in r²SCAN+rVV10", "program": "VASP 6.6.1", "settings": {"functional": "TASK"}, "run_in": "TASK", "in_general": "Each meta-GGA is self-consistent on the ground state's structure and magnetic order, without spin–orbit coupling. Against measured gaps, our mean signed errors for s–p semiconductors and for insulators over 4.5 eV were: TASK +0.1 and −0.5 eV, mTASK +0.4 and +0.5, LAK −0.2 and −2.4, HLE17 −0.3 and −1.7, and r²SCAN −0.6 and −2.5. All were low for oxides with empty d shells, and TASK averaged −0.7 in oxides and fluorides. VASP gives the levels, and our own scripts find the band edges. Any check in GPAW calls Libxc through a wrapper of our own for LAK and HLE17, and makes some of its PAW files afresh."}, "values": {"band_gap_in_TASK_in_eV": 3.22, "excess_of_the_least_direct_gap_over_the_band_gap_in_TASK_in_eV": 0.03}, "structure": {"cell": {"a": 8.221, "b": 10.265, "c": 4.734}, "sites": [["Cs", "4g", 0.1057, 0.3314, 0], ["Hg", "2b", 0, 0, 0.5], ["Se", "4h", 0.2282, 0.5933, 0.5]], "relaxed_in": "r²SCAN+rVV10", "starting_structure": "a measured one from the Crystallography Open Database"}, "notes_on_the_results": {"notes": ["Band gap in TASK, by VASP, on the structure that r²SCAN+rVV10 gave: 3.22 eV, indirect, from a point near k = (0.4, 0, 0) to Γ. The least direct gap is 3.24 eV, at Γ. Here k is in the reciprocal axes of the conventional cell.", "Band gap in r²SCAN+rVV10 itself, by our DFT code in the ground state: 2.26 eV, indirect, from a point near k = (0.35, 0, 0) to Γ."]}, "run_times": {"this_calculation": ["VASP, TASK ground state and band-edge search (10 atoms, 45 k-points): 5.3 min on 16 vCPUs (AMD EPYC)."]}}